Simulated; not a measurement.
{"formula": "Ca2Pd2Ga", "space_group": "C2/c", "property": "vacancy", "of": {"defect": "Ga vacancy", "charge": 0}, "method": {"name": "r²SCAN supercell, relaxed in a fixed cell", "program": "dft", "known_error": "In 25 pure metals the vacancy's energy was 0.3 eV from the measured one on average and up to 1.1 eV off; no alloy or metallic compound was checked, and of magnetic compounds only two oxides, whose O vacancies were 0.3 and 0.9 eV too high."}, "notes": ["It is in a supercell of 60 atoms that repeats every 9.9 Å.", "In the compound the chemical potential of Ga is at most its element's, and wherever it is lower, the vacancy costs less by as much."], "structure": {"cell": {"a": 9.877, "b": 5.682, "c": 7.802, "beta": 103.09}, "sites": [["Ca", "8f", 0.1499, 0.1359, 0.1497], ["Pd", "8f", 0.1278, 0.3679, 0.5026], ["Ga", "4e", 0, 0.6337, 0.25]], "relaxed_in": "r²SCAN", "starting_structure": "a calculated one from the Materials Project"}, "values": {"formation_energy_with_its_atom_put_in_its_element_eV": 2.39, "the_same_with_no_atom_moved_eV": 2.44, "element_as": "α-Ga (space group Cmce)", "change_of_net_moment_muB": 0.0}, "ground_state": {"method": "r²SCAN", "program": "dft", "energy_above_hull_meV_per_atom": 0, "magnetic_order": "none"}, "notes_on_the_results": {"notes": ["Relaxing moves the nearest atoms: 4 Pd by 0.03 Å outwards on average.", "A learned potential (PET-OMat) gave DFT its first guess, and found no other low minimum by pushing the atoms around this vacancy."]}, "run_times": {"this_property": ["The learned potential PET-OMat, relaxations of a supercell with a vacancy (59 atoms, 1 defect position): 37 s on 16 vCPUs (AMD EPYC).", "r²SCAN relaxation in a fixed cell, 2 runs (12 k-points, 4 steps): 44 s (59 atoms) and 45 s (60 atoms) on 16 vCPUs (AMD EPYC).", "r²SCAN single point, 5 runs: from 30 s (59 atoms, 12 k-points) to 3.4 min (59 atoms, 120 k-points) on 16 vCPUs (AMD EPYC), summing to 7.0 min.", "r²SCAN single point (10 atoms, 72 k-points): 10 s on 4 vCPUs (AMD EPYC).", "Together these used 2.4 vCPU-hours.", "Its runs, timed or not, include those on the perfect crystal, but not any shared ones behind its element's energy."]}}